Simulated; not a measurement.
{"formula": "Zr4BN", "space_group": "Imma", "property": "relaxed structure and formation energy", "method": {"name": "r²SCAN", "program": "dft", "known_error": "On alloys and other crystals with few anions or none in our tests, it missed measured formation enthalpies by 0.05 eV per atom and volumes by 1.5% on average. Its competing phases and elements may have used one too. Put on one zero, their energies agreed within 0.13 meV per atom in nine of ten, but about one magnetic run in fifty ended in another state."}, "notes": ["A learned potential took the relaxation's first steps, and DFT finished it. No distortion of lower symmetry was looked for, except any that an order of spins or orbitals brings, so the crystal may be unstable against one.", "The hull is built from a list of measured and predicted phases of these elements, in the same method. Most of those were relaxed by a learned potential and then loosely by DFT, which in a few left the potential's cell as it was.", "In our tests the cohesive energies of 22 transition metals missed by 0.4 eV per atom on average, and a compound carries its elements' errors in proportion.", "The states at the Fermi level are averaged over about 0.1 eV.", "A label such as Zr1 counts that element's sites, in the structure's order.", "Our list of phases has no other structure of this formula, so none was compared."], "structure": {"cell": {"a": 6.631, "b": 6.743, "c": 9.462}, "sites": [["Zr", "8h", 0, 0.0185, 0.2461], ["Zr", "8i", 0.2456, 0.25, 0.0088], ["B", "4a", 0, 0, 0], ["N", "4c", 0.25, 0.25, 0.25]], "relaxed_in": "r²SCAN", "before_relaxation": {"source": "a calculated one from the Alexandria database", "space_group": "Imma", "cell": {"a": 6.653, "b": 6.752, "c": 9.481}, "sites": [["Zr", "8h", 0, 0.0171, 0.2463], ["Zr", "8i", 0.2458, 0.25, 0.0078], ["B", "4a", 0, 0, 0], ["N", "4c", 0.25, 0.25, 0.25]]}}, "values": {"formation_energy_eV_per_atom": -0.906, "energy_above_hull_meV_per_atom": 51, "cohesive_energy_eV_per_atom": 6.53, "band_gap_eV": 0.0, "states_at_fermi_level_per_eV_per_atom": 0.34, "unenhanced_sommerfeld_coefficient_mJ_per_K2_per_mol_of_atoms": 0.79, "density_g_per_cm3": 6.12, "volume_Å3_per_atom": 17.63, "magnetic_order": "none", "dimensions_of_bonding": 3, "is_polar": false, "nearest_neighbours_Å": {"Zr–N": 2.28, "Zr–B": 2.33}, "neighbours": {"Zr1": "2 N at 2.28 Å, 1 B at 2.33 Å and 12 Zr at 3.12 to 3.62 Å", "Zr2": "1 N at 2.28 Å, 2 B at 2.35 Å and 12 Zr at 3.18 to 3.51 Å", "B": "6 Zr (2 at 2.33 and 4 at 2.35 Å) [BZr₆ octahedron, angles 86 to 94°]", "N": "6 Zr at 2.28 Å [NZr₆ octahedron, angles 87 to 93°]"}, "lowest_mixture_of_other_formulas": [{"formula": "Zr4N", "space_group": "Cmce", "share_of_atoms": 0.625, "formation_energy_eV_per_atom": -0.83, "structure_is_from": "Alexandria"}, {"formula": "ZrB2", "space_group": "P6/mmm", "share_of_atoms": 0.25, "formation_energy_eV_per_atom": -1.063, "structure_is_from": "the Materials Project"}, {"formula": "Zr2N", "space_group": "P4_2/mnm", "share_of_atoms": 0.125, "formation_energy_eV_per_atom": -1.38, "structure_is_from": "the Materials Project"}], "energy_above_that_mixture_meV_per_atom": 51}, "notes_on_the_results": {"notes": ["The formation energy is relative to ω-Zr (lower in r²SCAN than its usual form), α-rhombohedral B and N₂ molecules.", "No lower state came from starting with parallel spins."]}, "run_times": {"relaxation_and_ground_state": ["The learned potential PET-MAD, first guess at the structure, which DFT may not use (12 atoms): 15 s on 4 vCPUs (AMD EPYC).", "r²SCAN single point, 4 runs (12 atoms): from 11 s (144 k-points, light settings) to 24 s (48 k-points, spin-polarised) on 4 vCPUs (AMD EPYC), summing to 76 s.", "r²SCAN single point (12 atoms, 432 k-points): 9 s on 16 vCPUs (AMD EPYC).", "r²SCAN relaxation, 2 runs (12 atoms): 9 s (192 k-points, 5 steps) and 14 s (432 k-points, 3 steps) on 16 vCPUs (AMD EPYC).", "r²SCAN single point with band energies (12 atoms, 6×6×6 k-mesh, bands at 176 k-points): 14 s on 16 vCPUs (AMD EPYC).", "Together these used 18 vCPU-minutes."]}}